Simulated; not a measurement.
{"title": "First ligand exchange, on α-cristobalite SiO₂(101) with 4.9 single silanols per nm²: SiMe₃(OMe) binds at O–H and loses OMe as MeOH, helped by one H₂O from the gas, which passes the proton on", "sort": "first ligand exchange", "process": "Steps of this sort occur in an inhibitor's adsorption for area-selective deposition. These molecules and this surface are one of many combinations that were calculated for comparison, and need not be a working process.", "equation": "O–H* + SiMe₃(OMe) + H₂O → O–SiMe₃* + MeOH + H₂O", "notation": "A star marks what is bound to the surface. Me is methyl and OMe is methoxo. Energies from the gas include the helping molecule's own adsorption.", "surface": "α-cristobalite SiO₂(101) with 4.9 single silanols per nm²", "molecules": ["SiMe₃(OMe), methoxytrimethylsilane", "H₂O, water", "MeOH, methanol"], "series": [{"series": "on α-cristobalite SiO₂(101) with 4.9 single silanols per nm²: SiMe₃L binds at O–H and loses L as HL, helped by one H₂O from the gas, which passes the proton on", "what_changes": "the ligand L", "here": "OMe"}, {"series": "on α-cristobalite SiO₂(101) with 4.9 single silanols per nm²: a precursor of Si binds at O–H and loses OMe as MeOH, helped by one H₂O from the gas, which passes the proton on", "what_changes": "the rest of the precursor", "here": "SiMe₃(OMe)"}, {"series": "on α-cristobalite SiO₂(101) with 4.9 single silanols per nm²: SiMe₃(OMe) binds at O–H and loses OMe as MeOH, with or without a helper, whose own adsorption counts in energies from the gas", "what_changes": "the helping molecule", "here": "one H₂O from the gas, which passes the proton on"}], "method": {"slab": "The slab was cut from the bulk crystal, with two sheets of tetrahedra. Its lowest layers are held at the bulk's places, and their cut bonds are capped with H. Its top was annealed with the learned potential PET-MAD-S 1.6, and r²SCAN+rVV10 then chose among several forms. The cell has r²SCAN+rVV10's own lattice constants. For this record DFT relaxed all but the 40 held atoms of the slab's 112 (Si₃₂H₁₆O₆₄), in a periodic cell of 12.86 by 12.86 Å at 99° (1.63 nm²) that is 27.5 Å high.", "dft": "Plane-wave PAW DFT in our DFT code, with a cutoff of 540 eV (around which the plane waves fade out), the Γ point alone, Gaussian smearing of 0.01 eV and a dipole correction. Each gas is one molecule in a box, at the same cutoff. Structures were converged on r²SCAN+rVV10's own forces, to 0.03 eV/Å unless a doubt says otherwise, by our optimiser, in which a learned potential only chooses the next point. Each energy is then a single point with a search for lower electronic states, magnetic ones included. The values in HSE06-D3(BJ), rev-vdW-DF2, RPBE and ωB97M-V are such single points on r²SCAN+rVV10's structures, and not those methods' own minima or saddles. RPBE has no dispersion term, so can put a state that dispersion binds, as it does a large adsorbed molecule, far too high.", "search": "Paths were searched with the potential PET-MAD (PET-MAD-S 1.6, learned from r²SCAN without spin), with D3(BJ) added. From 2 choices of reacting atoms it relaxed 224 poses with the bonds half made, tried to climb from 32 of them to saddles, and drove the bonds from 20 other starts, and found 48 paths, repeats included. A second learned potential made 192 further searches for saddles and relaxed 200 poses of the adsorbed gas. 7 of the lowest paths were then tried in DFT. The record gives one that runs downhill from the gas if there is one, and otherwise the lowest, preferring those without side reactions. Each saddle has a negative curvature in DFT, and was followed down on both sides. A lower path, or another reaction altogether, may exist. Any barrier between the gas and the path's start wasn't searched for in DFT.", "clusters": "A value “on a cluster” is the slab's in ωB97M-V, plus the named method's less ωB97M-V's on C4H18O3Si2, which is cut from each structure around the reacting atoms, with H on its 3 cut bonds. A gas is its own cluster. Those runs are our DFT code's, all-electron and scalar-relativistic, with the functionals in x2c-TZVPPall with added diffuse functions, and with no counterpoise correction. CCSD(T) is on restricted Hartree–Fock orbitals, with a frozen core and frozen natural orbitals, in x2c-TZVPPall, and MP2 adds the step to x2c-QZVPPall with diffuse functions, without extrapolating. Whatever the cluster leaves out, such as most of a molecule's binding by dispersion, stays the hybrid's. As a test of the cut, the change from r²SCAN+rVV10 to ωB97M-V in the barrier differs by 0.04 eV between cluster and slab, or 3% of that value.", "zero_point_terms": "They are harmonic, from the vibrations of 12 atoms at and around the reacting bonds, with all the others held. Each is for r²SCAN+rVV10's own states, and needn't suit a method whose value is between others. None is given for a value whose free molecule isn't wholly among those atoms.", "warnings": "The optimiser's points go through the program's interface for dynamics, which can warn of a trajectory's energy whenever the search jumps to an unrelated structure. A real change of electronic state at a given structure shows against its single point, and is then listed as a doubt."}, "known_errors": ["This sort of step missed our check against measurements. Against 4 measured apparent activation energies, of silanes with silica's OH and of water with Al–CH₃, with zero-point terms added, r²SCAN+rVV10 was off by 0.27 eV on average (31% of their mean size), and too low in 2. On the same structures the error was 0.26 eV (30%) in HSE06-D3(BJ), 0.28 eV (33%) in rev-vdW-DF2, 0.48 eV (56%) in RPBE. Of 5 differences over 0.3 eV between those cases, r²SCAN+rVV10 had the right sign in 3, and was off by 0.45 eV (55%) on average. One reference was measured in supercritical CO₂, and one is our slope through two measured rates. No barrier of a metal precursor, or on a nitride, was checked. As a rough test of energies, one molecule's ligand exchanges in r²SCAN+rVV10 released this share of a whole cycle's measured heat, which includes the film's condensation: 72% for Al₂O₃.", "In 97 random steps of this kind, searched with one potential, a second search with twice the tries found a path more than 0.1 eV lower, or one with no barrier, in 16, where barriers averaged 0.9 eV. Three slower ones hadn't ended, and neither search can find a mechanism that wasn't among its routes.", "On our structures, mostly of non-metals, VASP's single points repeated 133 of r²SCAN+rVV10's barriers to 0.008 eV on average (1% of their mean size), and 159 reaction energies to 0.012 eV (1%). A finer k-mesh moved such values by under 0.01 eV on average (under 1%), and by 0.17 eV at most.", "Energies are electronic ones, extrapolated to no smearing, with no zero-point, thermal or entropy terms and no spin–orbit coupling. They hold for this slab and coverage, and the slab's size wasn't varied for this case."], "reacting_bonds": {"site_and_mechanism": "at an OH bonded to one Si, with that group's own hydrogen, with H₂O passing the proton on", "bonds_to_form": ["H109–O131", "H132–O127", "Si113–O105"], "bonds_to_break": ["O131–H132", "O105–H109", "Si113–O127"]}, "outcome": "One saddle was found on the path.", "values": [{"quantity": "barrier", "definition": "The energy of the saddle less that of the adsorbed complex. The path itself starts 0.22 eV above the latter, and no barrier between those two was calculated.", "eV": {"r²SCAN+rVV10": 1.45, "CCSD(T) on a cluster": 1.5, "HSE06-D3(BJ)": 1.54, "rev-vdW-DF2": 1.47, "RPBE": 1.71, "ωB97M-V": 1.46}, "agreement": "The slab's 4 methods with dispersion span 0.09 eV, or 6% of r²SCAN+rVV10's value.", "zero_point_term_to_add_eV": {"r²SCAN+rVV10": 0.0}}, {"quantity": "saddle's energy from the gas", "definition": "The energy of the saddle less that of the reactants apart. It's negative where the saddle lies below the gas's level.", "eV": {"r²SCAN+rVV10": -0.12, "CCSD(T) on a cluster": 0.0, "HSE06-D3(BJ)": -0.07, "rev-vdW-DF2": 0.01, "RPBE": 1.35, "ωB97M-V": -0.04}, "agreement": "The slab's 4 methods with dispersion lie on both sides of zero, and span 0.13 eV, or 108% of r²SCAN+rVV10's value. RPBE, without dispersion, has the opposite sign to r²SCAN+rVV10."}, {"quantity": "reverse barrier", "definition": "The energy of the saddle less that of the path's end.", "eV": {"r²SCAN+rVV10": 1.44, "CCSD(T) on a cluster": 1.49, "HSE06-D3(BJ)": 1.52, "rev-vdW-DF2": 1.42, "RPBE": 1.68, "ωB97M-V": 1.45}, "agreement": "The slab's 4 methods with dispersion span 0.10 eV, or 7% of r²SCAN+rVV10's value.", "zero_point_term_to_add_eV": {"r²SCAN+rVV10": -0.04}}, {"quantity": "adsorption energy", "definition": "The energy of the adsorbed complex less that of the reactants apart. It's negative where the gas binds, before it reacts. Only places near the reacting sites were searched.", "eV": {"r²SCAN+rVV10": -1.57, "CCSD(T) on a cluster": -1.5, "HSE06-D3(BJ)": -1.6, "rev-vdW-DF2": -1.46, "RPBE": -0.36, "ωB97M-V": -1.5}, "agreement": "The slab's 4 methods with dispersion agree on the sign, and span 0.14 eV, or 9% of r²SCAN+rVV10's value. RPBE, without dispersion, has the same sign as r²SCAN+rVV10."}, {"quantity": "reaction energy", "definition": "The energy of the products apart less that of the reactants apart. It's negative where the step releases energy. The surface after was relaxed from this path's end, and may not be in its lowest form.", "eV": {"r²SCAN+rVV10": -0.37, "CCSD(T) on a cluster": -0.43, "HSE06-D3(BJ)": -0.5, "rev-vdW-DF2": -0.35, "RPBE": -0.09, "ωB97M-V": -0.42}, "agreement": "The slab's 4 methods with dispersion agree on the sign, and span 0.15 eV, or 41% of r²SCAN+rVV10's value. RPBE, without dispersion, has the same sign as r²SCAN+rVV10."}, {"quantity": "reaction energy to the lowest product found", "definition": "The same equation's energy, to the lowest product of a separate search over sites and conformers, which a learned potential proposed and DFT relaxed. No path to that product was calculated. This case's series take this value. Its route or site, before it relaxed: at an OH bonded to one Si, with that group's own hydrogen, with H₂O passing the proton on. In it O98 is bonded to Si74 and Si113; Si113 is bonded to O98, C118, C114 and C122.", "eV": {"r²SCAN+rVV10": -0.45, "HSE06-D3(BJ)": -0.59, "rev-vdW-DF2": -0.42, "RPBE": -0.09, "ωB97M-V": -0.49}, "agreement": "The slab's 4 methods with dispersion agree on the sign, and span 0.17 eV, or 38% of r²SCAN+rVV10's value. RPBE, without dispersion, has the same sign as r²SCAN+rVV10."}, {"quantity": "reaction energy before anything leaves", "definition": "The energy of the path's end less that of the reactants apart.", "eV": {"r²SCAN+rVV10": -1.56, "CCSD(T) on a cluster": -1.48, "HSE06-D3(BJ)": -1.59, "rev-vdW-DF2": -1.42, "RPBE": -0.33, "ωB97M-V": -1.49}, "agreement": "The slab's 4 methods with dispersion agree on the sign, and span 0.17 eV, or 11% of r²SCAN+rVV10's value. RPBE, without dispersion, has the same sign as r²SCAN+rVV10."}, {"quantity": "desorption energy of what leaves", "definition": "The energy of the products apart less that of the path's end. It includes the surface's relaxation afterwards, and no barrier to it was searched for.", "eV": {"r²SCAN+rVV10": 1.19, "CCSD(T) on a cluster": 1.05, "HSE06-D3(BJ)": 1.09, "rev-vdW-DF2": 1.06, "RPBE": 0.24, "ωB97M-V": 1.07}, "agreement": "The slab's 4 methods with dispersion agree on the sign, and span 0.13 eV, or 11% of r²SCAN+rVV10's value. RPBE, without dispersion, has the same sign as r²SCAN+rVV10."}], "notes": ["Where two minima follow each other on the path, the saddle between them wasn't located. They can differ in conformation or in bonding.", "No rate is given, since the barrier or the vibrations that were calculated don't support one."], "states": {"about": "All of these are r²SCAN+rVV10's, unless a key names another method. An atom's number is its place in the cell, and a bonded neighbour is any atom within about 1.3 times the sum of the covalent radii, which at a saddle can be a mere contact. Energies count from the surface before the step, with any arriving gas far away. An imaginary wavenumber is from DFT's curvature along a direction that the optimiser's model gave, so its size is a lower limit. Stiff vibrations are the harmonic ones above 1300 cm⁻¹, of the atoms around the reacting bonds alone. A slab's gap and edges are those of the whole thin slab at its k-points, surface states and underside included, so they aren't the material's own. Where a molecule has no bound empty level, its LUMO is a state of its box. The dipole is the whole cell's, and is positive where its positive end is on top.", "in_order": [{"state": "the surface before the step", "is": "a minimum", "lengths_Å": {"O105–H109": 0.96}, "stiff_vibrations_per_cm": [3799], "bonded_neighbours_Å": {"O105": "H109 0.96, Si81 1.63", "H109": "O105 0.96"}, "bader_charges_e": {"O105": -1.45, "H109": 0.62}, "gap_eV": {"r²SCAN+rVV10": 6.72, "HSE06-D3(BJ)": 7.77}, "band_edges_from_the_vacuum_eV": {"r²SCAN+rVV10": {"highest_filled": -8.31, "lowest_empty": -1.59}, "HSE06-D3(BJ)": {"highest_filled": -9.17, "lowest_empty": -1.4}}, "dipole_e_Å": -0.08}, {"state": "the first arriving gas", "is": "a molecule of SiC₄H₁₂O", "lengths_Å": {"Si113–O127": 1.65}, "bonded_neighbours_Å": {"Si113": "O127 1.65, C114 1.86, C118 1.87, C122 1.87", "O127": "C126 1.41, Si113 1.65"}, "bader_charges_e": {"Si113": 3.05, "O127": -1.42}, "homo_lumo_gap_eV": {"r²SCAN+rVV10": 6.26, "HSE06-D3(BJ)": 6.7}}, {"state": "the second arriving gas", "is": "a molecule of H₂O", "lengths_Å": {"O131–H132": 0.96}, "stiff_vibrations_per_cm": [1642, 3811, 3913], "bonded_neighbours_Å": {"O131": "H132 0.96, H133 0.96", "H132": "O131 0.96"}, "bader_charges_e": {"O131": -1.13, "H132": 0.57}, "homo_lumo_gap_eV": {"r²SCAN+rVV10": 7.22, "HSE06-D3(BJ)": 7.97}}, {"state": "the adsorbed complex", "is": "a minimum off the path, the lowest that was found with the gas whole, which may lie at another site", "energy_eV": -1.57, "lengths_Å": {"H132–O127": 3.7, "O131–H132": 0.98, "Si113–O127": 1.68, "O127–H109": 1.59, "O131–H102": 1.64}, "stiff_vibrations_per_cm": [1674, 3036, 3488, 3778], "bonded_neighbours_Å": {"H102": "O98 1.00", "H109": "O105 1.00", "Si113": "O127 1.68, C114 1.86, C118 1.86, C122 1.86", "O127": "C126 1.43, Si113 1.68", "O131": "H133 0.97, H132 0.98", "H132": "O131 0.98"}, "bader_charges_e": {"H102": 0.66, "H109": 0.66, "Si113": 3.04, "O127": -1.41, "O131": -1.21, "H132": 0.63, "sum over the atoms from the gas": 0.08}, "gap_eV": {"r²SCAN+rVV10": 5.68, "HSE06-D3(BJ)": 6.59}, "dipole_e_Å": 0.15}, {"state": "the path's start", "is": "a minimum", "energy_eV": -1.36, "lengths_Å": {"H109–O131": 1.72, "H132–O127": 1.78, "Si113–O105": 3.55, "O131–H132": 0.98, "O105–H109": 0.98, "Si113–O127": 1.68}}, {"state": "intermediate 1", "is": "a minimum", "energy_eV": -1.36, "lengths_Å": {"H109–O131": 1.72, "H132–O127": 1.78, "Si113–O105": 3.56, "O131–H132": 0.98, "O105–H109": 0.98, "Si113–O127": 1.68}}, {"state": "the saddle", "is": "a saddle", "energy_eV": -0.12, "lengths_Å": {"H109–O131": 1.0, "H132–O127": 1.0, "Si113–O105": 1.89, "O131–H132": 1.59, "O105–H109": 1.64, "Si113–O127": 1.97}, "angles_deg": {"H132–O131–H109": 75, "O105–H109–O131": 157, "O131–H132–O127": 165, "Si113–O127–H132": 116, "H109–O105–Si113": 119, "O127–Si113–O105": 76}, "imaginary_wavenumber_per_cm": 84, "stiff_vibrations_per_cm": [1603, 1663, 2951, 3162, 3656], "bonded_neighbours_Å": {"O105": "Si81 1.60, Si113 1.89", "H109": "O131 1.00", "Si113": "C122 1.87, C114 1.90, C118 1.92, O105 1.89, O127 1.97", "O127": "H132 1.00, C126 1.44, Si113 1.97", "O131": "H133 0.97, H109 1.00", "H132": "O127 1.00"}, "bader_charges_e": {"O105": -1.64, "H109": 0.63, "Si113": 3.03, "O127": -1.29, "O131": -1.23, "H132": 0.65}, "gap_eV": {"r²SCAN+rVV10": 4.79, "HSE06-D3(BJ)": 5.56}, "dipole_e_Å": 0.28}, {"state": "the path's end", "is": "a minimum", "energy_eV": -1.56, "lengths_Å": {"H109–O131": 0.98, "H132–O127": 0.97, "Si113–O105": 1.69, "O131–H132": 2.16, "O105–H109": 1.79, "Si113–O127": 3.64}, "stiff_vibrations_per_cm": [1374, 1677, 3503, 3617, 3684], "bonded_neighbours_Å": {"O105": "Si81 1.62, Si113 1.69", "H109": "O131 0.98", "Si113": "O105 1.69, C122 1.86, C118 1.86, C114 1.86", "O127": "H132 0.97, C126 1.43", "O131": "H133 0.97, H109 0.98", "H132": "O127 0.97"}, "bader_charges_e": {"O105": -1.67, "H109": 0.62, "Si113": 3.04, "O127": -1.15, "O131": -1.23, "H132": 0.59}, "gap_eV": {"r²SCAN+rVV10": 6.06, "HSE06-D3(BJ)": 6.92}, "dipole_e_Å": 0.35}, {"state": "the surface after the step", "is": "a minimum", "lengths_Å": {"Si113–O105": 1.67}, "bonded_neighbours_Å": {"O105": "Si81 1.61, Si113 1.67", "Si113": "O105 1.67, C118 1.86, C122 1.86, C114 1.86"}, "bader_charges_e": {"O105": -1.69, "Si113": 3.05}, "gap_eV": {"r²SCAN+rVV10": 5.94, "HSE06-D3(BJ)": 6.78}, "band_edges_from_the_vacuum_eV": {"r²SCAN+rVV10": {"highest_filled": -7.29, "lowest_empty": -1.36}, "HSE06-D3(BJ)": {"highest_filled": -7.96, "lowest_empty": -1.18}}, "dipole_e_Å": 0.13}, {"state": "the first leaving gas", "is": "a molecule of CH₄O", "lengths_Å": {"H132–O127": 0.96}, "stiff_vibrations_per_cm": [1360, 3831], "bonded_neighbours_Å": {"O127": "H132 0.96, C126 1.42", "H132": "O127 0.96"}, "bader_charges_e": {"O127": -1.11, "H132": 0.56}, "homo_lumo_gap_eV": {"r²SCAN+rVV10": 6.43, "HSE06-D3(BJ)": 7.07}}, {"state": "the second leaving gas", "is": "a molecule of H₂O", "lengths_Å": {"H109–O131": 0.96}, "stiff_vibrations_per_cm": [1642, 3811, 3912], "bonded_neighbours_Å": {"H109": "O131 0.96", "O131": "H133 0.96, H109 0.96"}, "bader_charges_e": {"H109": 0.57, "O131": -1.14}, "homo_lumo_gap_eV": {"r²SCAN+rVV10": 7.22, "HSE06-D3(BJ)": 7.97}}]}, "structures": {"about": "Positions in Å of the reacting groups and the atoms that hold them, with the vacuum along +z. The slab is periodic in its plane, so two bonded atoms may be printed a cell apart. The minima and saddles are r²SCAN+rVV10's.", "the path's start": "Si81 5.07 12.33 12.80; O105 5.00 11.71 14.28; H109 4.30 11.07 14.54; Si113 6.44 11.02 17.44; C114 5.37 12.52 17.53; H115 4.56 12.39 18.25; H116 4.93 12.75 16.56; H117 5.96 13.39 17.84; C118 7.18 10.62 19.11; H119 7.81 9.72 19.07; H120 7.81 11.44 19.45; H121 6.41 10.46 19.86; C122 7.79 11.17 16.16; H123 8.47 11.98 16.43; H124 7.36 11.39 15.18; H125 8.38 10.26 16.08; C126 5.85 8.41 17.07; O127 5.39 9.76 17.03; H128 6.77 8.28 16.50; H129 5.08 7.78 16.64; H130 6.02 8.10 18.10; O131 3.32 9.85 15.26; H132 3.91 9.87 16.05; H133 3.68 9.12 14.73", "the saddle": "Si81 5.11 12.30 12.87; O105 5.08 11.70 14.36; H109 3.86 10.63 14.58; Si113 6.04 12.32 15.86; C114 5.09 13.96 15.73; H115 5.55 14.73 16.35; H116 4.08 13.79 16.13; H117 4.97 14.36 14.72; C118 6.48 12.57 17.71; H119 7.15 11.82 18.14; H120 7.00 13.53 17.77; H121 5.60 12.65 18.37; C122 7.76 12.09 15.18; H123 8.35 12.99 15.36; H124 7.83 11.85 14.12; H125 8.26 11.28 15.73; C126 5.77 9.72 17.54; O127 5.45 10.50 16.38; H128 6.85 9.64 17.61; H129 5.33 8.74 17.41; H130 5.37 10.19 18.44; O131 3.32 9.94 15.06; H132 4.59 10.19 15.98; H133 3.57 9.12 14.61", "the path's end": "Si81 5.13 12.30 12.84; O105 5.01 11.86 14.39; H109 3.90 10.56 14.92; Si113 5.64 12.66 15.74; C114 5.27 14.47 15.58; H115 5.50 14.99 16.51; H116 4.21 14.65 15.36; H117 5.85 14.95 14.79; C118 4.73 12.01 17.23; H119 5.00 10.98 17.48; H120 4.97 12.63 18.09; H121 3.64 12.04 17.09; C122 7.45 12.29 15.84; H123 7.88 12.67 16.77; H124 8.00 12.74 15.01; H125 7.62 11.21 15.81; C126 6.71 8.43 16.95; O127 5.94 9.03 15.91; H128 7.72 8.34 16.58; H129 6.32 7.44 17.21; H130 6.71 9.06 17.85; O131 3.25 9.90 15.23; H132 5.04 9.21 16.22; H133 3.43 9.13 14.66"}, "run_times": ["search for the step's paths with the learned potential PET-MAD and D3(BJ) (133 atoms): 5,620 s on 16 vCPUs (AMD EPYC).", "first guesses at the step's saddles with the learned potential PET-MAD and D3(BJ) (133 atoms): 431 s on 16 vCPUs (AMD EPYC).", "searches for saddles and their ends with a learned potential, and not DFT, 3 runs (133 atoms): 38 to 186 s each on one shared H100.", "turning groups about their bonds, with no energies: 3 s on 4 vCPUs (AMD EPYC).", "relaxations with a learned potential, and not DFT, 2 runs (124 to 133 atoms): 27 to 35 s each on one shared H100.", "checks of the proposed structures with the learned potential PET-MAD and D3(BJ), 2 runs (133 atoms): 76 to 367 s each on 8 vCPUs (AMD EPYC).", "r²SCAN+rVV10 relaxation in our DFT code, with the learned potential PET-MAD choosing the steps, 10 runs (112 to 133 atoms): 40 to 98 s each on 16 vCPUs (AMD EPYC).", "r²SCAN+rVV10 single point in our DFT code, with a search for lower electronic states, 14 runs (112 to 133 atoms): 43 to 111 s each on 16 vCPUs (AMD EPYC, Intel Xeon).", "r²SCAN+rVV10 relaxation of a molecule in our DFT code, with the learned potential PET-MAD choosing the steps, 5 runs (3 to 18 atoms): 12 to 40 s each on 8 vCPUs (AMD EPYC).", "r²SCAN+rVV10 single point of a molecule in our DFT code, with a search for lower electronic states, 5 runs (3 to 18 atoms): 15 to 50 s each on 8 vCPUs (AMD EPYC, Intel Xeon).", "r²SCAN+rVV10 search for saddles and their ends in our DFT code, with the learned potential PET-MAD choosing the steps (133 atoms): 2,550 s on 16 vCPUs (AMD EPYC).", "search for the lowest product with the learned potential PET-MAD and D3(BJ) (133 atoms): 530 s on 16 vCPUs (Intel Xeon).", "rev-vdW-DF2 single point in our DFT code, with a search for lower electronic states, 2 runs (112 to 124 atoms): 34 to 66 s each on 16 vCPUs (AMD EPYC).", "RPBE single point in our DFT code, with a search for lower electronic states, 2 runs (112 to 124 atoms): 29 to 37 s each on 16 vCPUs (AMD EPYC).", "HSE06-D3(BJ) single point in our DFT code, with a search for lower electronic states, 2 runs (112 to 124 atoms): 15 to 18 s each on one H200.", "ωB97M-V single point in our DFT code, with a search for lower electronic states, 2 runs (112 to 124 atoms): 25 to 29 s each on one H200.", "rev-vdW-DF2 single point of a molecule in our DFT code, with a search for lower electronic states, 4 runs (3 to 18 atoms): 11 to 39 s each on 8 vCPUs (AMD EPYC).", "RPBE single point of a molecule in our DFT code, with a search for lower electronic states, 4 runs (3 to 18 atoms): 6 to 22 s each on 8 vCPUs (AMD EPYC).", "HSE06-D3(BJ) single point of a molecule in our DFT code, with a search for lower electronic states, 4 runs (3 to 18 atoms): 12 to 59 s each on 8 vCPUs (AMD EPYC).", "ωB97M-V single point of a molecule in our DFT code, with a search for lower electronic states, 4 runs (3 to 18 atoms): 34 to 114 s each on 8 vCPUs (AMD EPYC).", "rev-vdW-DF2 single points on 4 structures in our DFT code, with a search for lower electronic states (133 atoms): 311 s on 16 vCPUs (AMD EPYC).", "RPBE single points on 4 structures in our DFT code, with a search for lower electronic states (133 atoms): 138 s on 16 vCPUs (AMD EPYC).", "HSE06-D3(BJ) single points on 4 structures in our DFT code, with a search for lower electronic states (133 atoms): 60 s on one H200.", "ωB97M-V single points on 4 structures in our DFT code, with a search for lower electronic states (133 atoms): 101 s on one H200.", "r²SCAN+rVV10 force constants by finite differences in our DFT code, 5 runs (112 to 133 atoms): 117 to 971 s each on 16 vCPUs (AMD EPYC).", "r²SCAN+rVV10 force constants by finite differences in our DFT code, 4 runs (3 to 18 atoms): 35 to 220 s each on 8 vCPUs (AMD EPYC).", "single points of a molecule or a capped cluster in HSE06-D3(BJ), ωB97M-V, r²SCAN+rVV10, in a triple-zeta basis, in our DFT code, 9 runs (3 to 27 atoms): 4 to 27 s each on 8 vCPUs (AMD EPYC).", "CCSD(T) of a molecule or a capped cluster in a triple-zeta basis, with MP2 in a quadruple-zeta one, in our DFT code, 4 runs (3 to 6 atoms): 4 to 9 s each on 8 vCPUs (AMD EPYC).", "CCSD(T) of a molecule or a capped cluster in a triple-zeta basis, with MP2 in a quadruple-zeta one, in our DFT code, 5 runs (18 to 27 atoms): 55 to 327 s each on 16 vCPUs (AMD EPYC)."]}